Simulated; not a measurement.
{"formula": "Rh2CoSn", "space_group": "I4/mmm", "property": "magnetic ground state among collinear orders", "method": {"name": "r²SCAN", "program": "dft", "known_error": "On metals of V to Ni other than oxides and halides in our tests, it told rightly whether a magnet has a net moment or is an antiferromagnet in 82 of 96, made strong magnets' net moments 14% too large on average, and gave moments to 13 of 22 that have no magnetic order."}, "notes": ["The moments are spins alone, and a site's is that within a sphere whose radius is about 0.4 of its atom's shortest bond.", "The values with spin–orbit coupling rest on a further run, with no atom moved and the spins started along c. All the others leave it out.", "Moments that are too large can reverse the polarisation's sign, as they do in iron.", "r²SCAN puts the magnetic metals Cr, Fe and Co too low in energy beside many of their compounds, so one that has been made can seem unstable, most of all where that element is among its competing phases.", "In our tests r²SCAN made most magnetic metals' net moments too large, a few by over half. A weak moment can be several times too large, and even a large one may not be real."], "caution": "Some of these results are doubtful; see the notes after them.", "structure": {"cell": {"a": 4.289, "c": 6.39}, "sites": [["Rh", "4d", 0, 0.5, 0.25], ["Co", "2a", 0, 0, 0], ["Sn", "2b", 0, 0, 0.5]], "relaxed_in": "r²SCAN", "starting_structure": "a calculated one from the Materials Project"}, "values": {"magnetic_order": "ferromagnetic", "kind_of_order_is_decided_in_this_method": true, "net_moment_μB_per_formula_unit": 2.76, "magnetisation_T": 0.55, "site_moments_μB": {"Rh": 0.39, "Co": 2.13}, "spin_polarisation_at_fermi_level_percent": -21, "with_spin_orbit": {"sizes_of_spin_moments_μB": {"Rh": 0.38, "Co": 2.12}, "net_spin_moment_μB_per_formula_unit": 2.74}, "without_it_on_the_same_k_points": {"sizes_of_spin_moments_μB": {"Rh": 0.38, "Co": 2.12}, "net_spin_moment_μB_per_formula_unit": 2.75}, "list_of_orders": [{"order": "parallel spins", "energy_meV_per_magnetic_atom": 0}, {"order": "spins opposed in none of the Co–Co pairs at 4.28 Å, half at 4.41 Å and all at 6.42 Å", "energy_meV_per_magnetic_atom": 68}, {"order": "spins opposed in none of the Co–Co pairs at 4.28 Å, all at 4.41 Å and none at 6.42 Å", "energy_meV_per_magnetic_atom": 82}, {"order": "spins opposed in all of the Co–Co pairs at 4.28 Å, half at 4.41 Å and all at 6.42 Å", "energy_meV_per_magnetic_atom": 97}]}, "measured": ["Measured: saturation moment per atom 0.61 μB."], "ground_state": {"method": "r²SCAN", "program": "dft", "energy_above_hull_meV_per_atom": 15}, "notes_on_the_results": {"notes": ["By their coarse meshes of k-points, the list's energies can be several meV off.", "The polarisation is averaged over about 0.1 eV, and is negative since it favours the minority spin.", "This is the lowest state found from 13 collinear starts. The list's distances and energies, per Co, are from rougher runs with fewer k-points, on the structure relaxed from parallel spins. With the two compared states relaxed and with the full k-points, the best other state lies 65 meV per Co higher. The list leaves out further states, from +109 up."]}}